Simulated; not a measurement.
{"formula": "LiPt2", "space_group": "Fd-3m", "property": "Bader charges", "method": {"name": "r²SCAN, with Bader's analysis of the density", "program": "our DFT code", "known_error": "In our tests on over 100 crystals, our DFT code's and VASP's mean charges of an element differed by 0.01 e in the median, and by about 0.3 e at most, in perchlorates, where our DFT code's match a calculation with all the electrons."}, "notes": ["A Bader charge is not an oxidation state: in a salt it's usually smaller, and in an alloy it also counts how the atoms share the space.", "Our own script averages the atoms' charges, and gives any maximum of the density on a bond between two like atoms of a non-metal or metalloid to those atoms.", "Electrons between the atoms, as in an electride, count as an atom's unless the density has a maximum there.", "The values leave out spin–orbit coupling."], "structure": {"origin_choice": 2, "cell": {"a": 7.378}, "sites": [["Li", "8a", 0.125, 0.125, 0.125], ["Pt", "16d", 0.5, 0.5, 0.5]], "relaxed_in": "r²SCAN", "starting_structure": "a calculated one from the Materials Project"}, "values": {"mean_charges_e": {"Li": 0.9, "Pt": -0.45}, "mean_basin_volumes_Å3": {"Li": 3.9, "Pt": 23.1}}, "ground_state": {"method": "r²SCAN", "program": "our DFT code", "energy_above_hull_meV_per_atom": 74, "magnetic_order": "none"}, "run_times": {"this_property": ["Our DFT code, r²SCAN single point with Bader charges (6 atoms, 1,024 k-points): 8 s on 4 vCPUs (AMD EPYC)."]}}